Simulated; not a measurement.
{"formula": "KTlIn2Cl8", "space_group": "I-4", "property": "spin–orbit splittings at the band edges", "method": {"name": "r²SCAN with spin–orbit coupling", "program": "dft", "known_error": "In our tests on 11 semiconductors with no atom heavier than tellurium, r²SCAN's split-off energies were typically 5% under the measured ones (in Carrier and Wei, arXiv:cond-mat/0403409), while its gaps are usually too narrow, and its spin splittings have had only one test against measurement (Sakano et al., arXiv:1205.3005)."}, "notes": ["The bands, and so the gap, were made self-consistent with spin–orbit coupling, with no atom moved.", "Coordinates of k are in the reciprocal axes of the conventional cell.", "The remaining notes are on the crystal's structure and ground state.", "Without spin–orbit coupling, the gap in r²SCAN+rVV10 of a halide of Tl or Pb is typically about 10% too narrow."], "structure": {"cell": {"a": 6.866, "c": 15.023}, "sites": [["K", "2a", 0, 0, 0], ["Tl", "2c", 0, 0.5, 0.25], ["In", "2b", 0, 0, 0.5], ["In", "2d", 0, 0.5, 0.75], ["Cl", "8g", 0.1607, 0.2584, 0.8374], ["Cl", "8g", 0.1652, 0.7584, 0.4144]], "relaxed_in": "r²SCAN+rVV10", "starting_structure": "a calculated one from the Alexandria database"}, "values": {"r²SCAN_gap_without_the_coupling_eV": 3.95, "r²SCAN_gap_with_the_coupling_eV": 3.86, "valence_top_at": "near k = (0.51, 0.12, 0.01)", "conduction_bottom_at": "near k = (0.33, 0.24, 0.97)", "valence_spin_splitting_meV": 12, "conduction_spin_splitting_meV": 99}, "ground_state": {"method": "r²SCAN+rVV10", "program": "dft", "energy_above_hull_meV_per_atom": 29, "magnetic_order": "none"}, "notes_on_the_results": {"notes": ["Without the coupling, neither edge is a threefold level that lies clear of the other bands, so no split-off energy is given.", "Spins at the valence edge: the band's two branches lie 12 meV apart. The edge is a valley away from the k-points at which time reversal makes them meet, so it has no linear coefficient.", "Spins at the conduction edge: the band's two branches lie 99 meV apart. The edge is a valley away from the k-points at which time reversal makes them meet, so it has no linear coefficient. Of such points the band comes nearest to the edge at the zone-boundary point k = (0, 0, 1), 79 meV higher, near which its branches part by 2αk, with α of 0.09 eV Å across [0 0 1] and next to nothing along it."]}, "run_times": {"this_property": ["r²SCAN single point, 2 runs (12 atoms): 16 s (32 k-points) and 24 s (128 k-points) on 4 vCPUs (Intel Xeon).", "r²SCAN single point with band energies, 3 runs (12 atoms, 32 k-points): from 20 s (bands at 27 k-points) to 25 s (bands at 30 k-points) on 4 vCPUs (Intel Xeon), summing to 68 s.", "r²SCAN+SOC single point with band energies (12 atoms, 32 k-points, with a search for the band edges over many further k-points): 22 s on 16 vCPUs (AMD EPYC).", "Together these used 13 vCPU-minutes."]}}